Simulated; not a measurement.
{"formula": "Fe2NiInN", "space_group": "P4/mmm", "property": "magnetic ground state among collinear orders", "method": {"name": "r²SCAN", "program": "dft", "known_error": "On metals of V to Ni other than oxides and halides in our tests, it told rightly whether a magnet has a net moment or is an antiferromagnet in 82 of 96, made strong magnets' net moments 14% too large on average, and gave moments to 13 of 22 that have no magnetic order. Its competing phases and elements may have used any of our builds. Put on one zero, their energies agreed within 0.13 meV per atom in nine of ten, but about one magnetic run in fifty ended in another state."}, "notes": ["The moments are spins alone, and a site's is that within a sphere whose radius is about 0.4 of its atom's shortest bond.", "Plain r²SCAN's moments in the antiferromagnetic metals that we tested were about right where the measured ones are large, but 1 to 2 μB too high where those are about 2 μB or less. Plain r²SCAN also gives moments, small or large, to many metals that have no magnetic order."], "caution": "Some of these results are doubtful; see the notes after them.", "values": {"magnetic_order": "antiferromagnetic", "kind_of_order_is_decided_in_this_method": true, "net_moment_μB_per_formula_unit": 0.0, "site_moments_μB": {"Fe": [2.31, -2.31]}, "list_of_orders": [{"order": "the ground state's order (spins opposed in all of the Fe–Fe pairs at 2.72 Å, none of the other Fe–Fe pairs at 3.84 Å, none of the bridged Fe–Fe pairs at 3.84 Å and none of the Fe–Fe pairs at 3.98 Å)", "energy_meV_per_magnetic_atom": -59}, {"order": "spins opposed in half of the Fe–Fe pairs at 2.72 Å, all of the other Fe–Fe pairs at 3.84 Å, all of the bridged Fe–Fe pairs at 3.84 Å and all of the Fe–Fe pairs at 3.98 Å", "energy_meV_per_magnetic_atom": -43}, {"order": "spins opposed in half of the Fe–Fe pairs at 2.72 Å, all of the other Fe–Fe pairs at 3.84 Å, all of the bridged Fe–Fe pairs at 3.84 Å and none of the Fe–Fe pairs at 3.98 Å", "energy_meV_per_magnetic_atom": -17.7}, {"order": "parallel spins", "energy_meV_per_magnetic_atom": 0}]}, "structure": {"cell": {"a": 3.888, "c": 3.904}, "sites": [["Fe", "2e", 0, 0.5, 0.5], ["Ni", "1a", 0, 0, 0], ["In", "1c", 0.5, 0.5, 0], ["N", "1b", 0, 0, 0.5]], "relaxed_in": "r²SCAN", "starting_structure": "a calculated one from the Alexandria database"}, "ground_state": {"method": "r²SCAN", "program": "dft", "energy_above_hull_meV_per_atom": 88}, "notes_on_the_results": {"notes": ["By their coarse meshes of k-points, the list's energies can be several meV off.", "Spins are opposed in all of the Fe–Fe pairs at 2.75 Å and in none at 3.89 Å. The spins form alternating (100) layers, 1.9 Å apart. The pairs that N bridges at over 140° are Fe–N–Fe at 3.89 Å (180°), all parallel.", "This is the lowest state found from 14 collinear starts. The list's distances and energies, per Fe, are from rougher runs with fewer k-points, on the structure relaxed from parallel spins. With the two compared states relaxed and with the full k-points, this state lies 71 meV per Fe below parallel spins. The list leaves out further states, from +15.9 up."]}}